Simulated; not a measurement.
{"material": "amorphous SiO₂/largely crystalline HfO₂ with an oxide layer of Sc", "family": "dipole layers between amorphous silica and largely crystalline hafnia", "design": {"dopant": "Sc", "codopant": null, "share": 50}, "added_cations_1e14_per_cm2": {"Sc": 7.26}, "method": "Learned potentials made this structure. NEP89 quenched the two films, and PET-MAD relaxed them, and then, with every mass set to 25 u, melted the middle of the stack at 5000 K, held it at 3200 K for 4.5 ps, cooled it to 1400 K in 9 ps and then to 100 K, and relaxed it. r²SCAN at 500 eV (PAW, Γ point, dipole correction) then relaxed it for up to 12 steps, towards 0.12 eV/Å. Atoms tagged 0 stayed where the potentials put them, and those tagged 2 moved as one body. The undoped stacks' and crystalline oxides' values were calculated beforehand in the DFT code, with the same PAW files. A threshold shift is the vacuum step of a blank, which is the same stack with a layer of HfO₂, less this stack's.", "check_against_measurements": "This method missed its check: for six elements, differences between mean shifts were 0.32 V off, where 0.25 was allowed and predicting no change gives 0.44. That supports a large change's direction, and not its size. The other quantities are unchecked. Measured with Sc alone, in other stacks: −0.05 V for a whole film of its oxide, with fixed charge taken out (Adachi et al., ECS Transactions 11(4), 157, 2007).", "limits": "There is no silicon channel, gate metal or fixed charge, and the layer was put at the interface by hand. The potentials have no explicit long-range electrostatics. PET-MAD's energies favour large dipoles more than r²SCAN's do, so it probably exaggerates differences between layers. The slab's free faces can set its gap. The melt's height is fixed by an assumed volume for each oxide, which the added thickness mostly repeats.", "note": "This is one small glass. Its step scatters from glass to glass by 0.6 to 1.2 V, depending on the layer, so only the mean of many is a prediction. A state's shares are as the DFT code divides it among the atoms, and another division would give other shares.", "zero_of_the_shifts": "The blank only adds HfO₂ to HfO₂, which should shift nothing, yet its vacuum step lies 0.26 ± 0.05 V from that of the stack with no layer, for an unknown cause. So the zero of these shifts is unsure by about that much, and those from the blank were mostly more negative than the measured ones. This layer's mean shift is negative from the blank and positive from the stack with no layer, so the calculation doesn't show which way it moves a threshold.", "threshold_shift_of_all_cells_V": {"mean": -0.062, "standard_error": 0.065, "cells": 127, "mean_from_the_stack_with_no_layer": 0.209}, "r2SCAN": {"vacuum_step_hafnia_less_silica_eV": -2.388, "slab_gap_eV": 3.724, "highest_filled_state_shares": {"O": 0.96, "Si": 0.03, "Hf": 0.0, "Sc": 0.01}, "lowest_empty_state_shares": {"O": 0.39, "Si": 0.0, "Hf": 0.6, "Sc": 0.0}, "threshold_shift_V": 0.817, "largest_force_left_eV_per_angstrom": 0.108, "dopants": {"Sc": {"effective_coordination_number": 5.12, "oxygen_bond_angstrom": 2.08, "share_of_its_oxygens_on_Si": 0.14, "share_of_its_oxygens_on_Hf": 0.86}}, "Si_O_Si_bridges": 45, "oxygens_on_one_Si": 6, "O_O_bonds": 0}, "structure_from_the_learned_potentials": {"cell_angstrom": [10.5, 10.5, 29.0], "elements": "O Si Si O O Si Si O O Si O O O O O O Si Si O O O O O Si O O O O O Si O O Si Si Si O O O O O Si O Si O O Si O Si O O O O O O Si Si Si O Si O Si O O O O O Si Si Si O O O O O O O Hf O O Hf Hf O Hf O Hf O O Hf O O O Hf O O Hf O Hf O O Hf O O O O Hf O O O Hf Hf O O O Hf O Hf O Hf O O O Hf O Hf O Hf O O O Hf O O Hf O O Hf O Hf O O O Hf O O O O Sc O O Sc O O Sc O O Sc O Sc O O Sc Sc Sc O", "tags": "01110110100100100000110011110000010110001101001101000110001101001101100012212112121121211212222111121122221221122221211121122112121112212211212211111111111111111111", "positions_angstrom": [[3.617, 1.126, 7.52], [10.379, 3.133, 11.177], [7.547, 0.384, 11.813], [7.793, 0.727, 10.243], [2.63, 7.328, 5.694], [5.71, 5.545, 12.3], [2.496, 1.961, 11.46], [6.095, 4.151, 5.931], [6.574, 6.411, 13.343], [1.507, 3.139, 6.316], [9.418, 0.23, 6.148], [1.925, 8.434, 10.039], [2.141, 4.634, 6.077], [0.182, 6.115, 6.139], [5.997, 2.829, 10.284], [10.441, 2.784, 5.984], [6.279, 2.517, 6.121], [1.749, 6.162, 6.47], [7.219, 9.412, 6.999], [8.988, 1.961, 8.07], [1.839, 0.836, 12.403], [9.845, 3.287, 12.689], [2.459, 2.173, 5.42], [8.832, 9.543, 7.1], [5.989, 3.96, 12.531], [4.65, 8.217, 11.367], [8.714, 6.865, 11.176], [4.396, 8.099, 14.151], [9.32, 8.074, 6.704], [2.61, 7.685, 8.789], [4.846, 8.746, 6.46], [6.202, 2.205, 7.72], [6.778, 5.261, 6.921], [9.736, 5.968, 10.251], [9.443, 6.507, 7.075], [10.124, 1.712, 10.351], [6.142, 1.141, 12.215], [1.699, 2.822, 7.911], [9.465, 6.393, 8.707], [7.808, 2.2, 5.669], [1.2, 7.858, 11.347], [5.95, 6.084, 10.747], [3.26, 8.761, 6.237], [10.432, 8.755, 11.914], [5.09, 1.649, 5.404], [9.194, 1.832, 6.446], [2.858, 1.482, 9.939], [3.904, 7.57, 12.686], [9.324, 9.931, 8.599], [9.689, 4.362, 10.332], [3.969, 6.852, 9.103], [2.619, 8.9, 7.715], [6.53, 4.688, 8.421], [1.503, 3.239, 11.256], [5.492, 2.576, 11.797], [3.077, 2.262, 8.547], [6.088, 8.315, 7.367], [6.265, 6.781, 6.876], [8.855, 8.165, 12.145], [0.68, 6.397, 10.906], [3.602, 1.123, 5.889], [3.911, 2.492, 12.074], [8.343, 5.433, 6.576], [1.749, 6.509, 8.077], [7.662, 9.227, 11.853], [8.865, 7.836, 13.73], [5.746, 3.326, 8.798], [9.106, 0.94, 9.328], [5.204, 7.371, 10.068], [5.972, 8.356, 8.999], [3.092, 10.142, 5.387], [4.138, 3.494, 8.648], [10.026, 0.777, 17.89], [0.251, 7.881, 21.59], [0.3, 9.632, 23.545], [6.939, 7.88, 18.226], [1.666, 9.63, 22.07], [7.281, 9.341, 15.572], [2.068, 6.086, 19.938], [6.915, 2.623, 22.088], [6.075, 5.965, 18.057], [5.503, 0.878, 21.6], [6.33, 2.537, 17.457], [4.486, 9.602, 16.788], [9.506, 4.374, 23.18], [7.319, 2.603, 19.895], [8.358, 9.628, 23.61], [8.58, 4.174, 19.654], [7.546, 4.314, 17.78], [8.026, 4.373, 21.802], [7.186, 9.714, 20.018], [6.914, 6.124, 22.088], [3.101, 9.628, 23.604], [8.36, 6.128, 23.61], [1.665, 2.629, 22.067], [1.905, 9.726, 19.9], [3.417, 4.482, 19.476], [10.443, 3.09, 16.199], [8.594, 0.897, 12.885], [6.918, 9.625, 22.084], [9.612, 9.604, 19.806], [10.149, 0.493, 14.908], [5.544, 2.624, 23.56], [5.499, 4.373, 21.602], [1.664, 6.13, 22.07], [2.781, 7.88, 21.786], [8.161, 6.397, 15.861], [8.029, 7.875, 21.796], [9.505, 7.876, 23.18], [3.768, 0.917, 16.452], [7.553, 6.007, 19.928], [5.5, 7.869, 21.601], [8.359, 2.623, 23.613], [9.507, 0.877, 23.179], [5.545, 6.122, 23.561], [8.39, 7.957, 19.617], [0.249, 4.379, 21.588], [3.316, 0.738, 19.629], [2.581, 2.638, 20.026], [1.202, 8.358, 14.88], [0.302, 2.629, 23.546], [9.928, 7.604, 15.428], [4.879, 1.229, 18.365], [4.248, 4.377, 23.182], [5.544, 9.626, 23.551], [0.678, 2.671, 17.953], [10.081, 7.347, 18.774], [2.783, 0.878, 21.784], [9.676, 8.984, 16.799], [4.248, 7.876, 23.182], [4.501, 6.367, 19.197], [0.269, 5.978, 16.169], [8.704, 0.857, 19.571], [2.779, 4.382, 21.786], [0.301, 6.128, 23.546], [6.638, 7.48, 15.01], [0.254, 0.883, 21.588], [4.249, 0.876, 23.18], [2.135, 4.258, 17.988], [9.883, 2.558, 19.617], [8.031, 0.876, 21.793], [8.622, 0.187, 16.244], [3.102, 2.629, 23.597], [3.102, 6.131, 23.601], [4.406, 9.489, 19.607], [10.048, 4.634, 18.33], [3.089, 8.495, 15.725], [4.137, 5.955, 12.594], [2.306, 7.911, 12.533], [1.139, 10.181, 13.817], [2.689, 10.45, 15.1], [2.141, 7.941, 17.731], [5.912, 9.705, 18.347], [2.259, 1.176, 17.827], [7.401, 0.71, 17.93], [0.475, 9.3, 18.374], [5.088, 4.04, 18.346], [9.215, 4.681, 16.468], [5.415, 6.621, 16.336], [5.1, 2.265, 15.971], [9.28, 2.186, 14.157], [1.018, 6.11, 18.087], [3.198, 7.904, 19.568], [7.937, 2.166, 15.845]]}, "structure_after_r2SCAN": {"cell_angstrom": [10.5, 10.5, 29.0], "elements": "O Si Si O O Si Si O O Si O O O O O O Si Si O O O O O Si O O O O O Si O O Si Si Si O O O O O Si O Si O O Si O Si O O O O O O Si Si Si O Si O Si O O O O O Si Si Si O O O O O O O Hf O O Hf Hf O Hf O Hf O O Hf O O O Hf O O Hf O Hf O O Hf O O O O Hf O O O Hf Hf O O O Hf O Hf O Hf O O O Hf O Hf O Hf O O O Hf O O Hf O O Hf O Hf O O O Hf O O O O Sc O O Sc O O Sc O O Sc O Sc O O Sc Sc Sc O", "tags": "01110110100100100000110011110000010110001101001101000110001101001101100012212112121121211212222111121122221221122221211121122112121112212211212211111111111111111111", "positions_angstrom": [[3.617, 1.126, 7.52], [10.369, 3.09, 11.166], [7.512, 0.32, 11.769], [7.771, 0.713, 10.219], [2.63, 7.328, 5.694], [5.696, 5.447, 12.204], [2.47, 1.904, 11.444], [6.095, 4.151, 5.931], [6.574, 6.319, 13.224], [1.507, 3.139, 6.316], [9.418, 0.23, 6.148], [1.89, 8.42, 10.026], [2.141, 4.634, 6.077], [0.182, 6.115, 6.139], [5.978, 2.785, 10.272], [10.441, 2.784, 5.984], [6.279, 2.517, 6.121], [1.749, 6.162, 6.47], [7.219, 9.412, 6.999], [8.988, 1.961, 8.07], [1.793, 0.761, 12.356], [9.825, 3.222, 12.675], [2.459, 2.173, 5.42], [8.832, 9.543, 7.1], [5.965, 3.877, 12.506], [4.681, 8.172, 11.348], [8.712, 6.801, 11.152], [4.43, 7.912, 14.095], [9.32, 8.074, 6.704], [2.61, 7.685, 8.789], [4.846, 8.746, 6.46], [6.202, 2.205, 7.72], [6.778, 5.261, 6.921], [9.734, 5.915, 10.226], [9.443, 6.507, 7.075], [10.114, 1.67, 10.352], [6.095, 1.046, 12.177], [1.699, 2.822, 7.911], [9.465, 6.393, 8.707], [7.808, 2.2, 5.669], [1.194, 7.788, 11.314], [5.952, 6.021, 10.674], [3.26, 8.761, 6.237], [10.432, 8.673, 11.916], [5.09, 1.649, 5.404], [9.194, 1.832, 6.446], [2.846, 1.457, 9.923], [3.921, 7.474, 12.617], [9.324, 9.931, 8.599], [9.678, 4.314, 10.316], [3.969, 6.852, 9.103], [2.619, 8.9, 7.715], [6.53, 4.688, 8.421], [1.49, 3.196, 11.267], [5.465, 2.493, 11.773], [3.077, 2.262, 8.547], [6.088, 8.315, 7.367], [6.265, 6.781, 6.876], [8.83, 8.103, 12.108], [0.684, 6.328, 10.89], [3.602, 1.123, 5.889], [3.887, 2.412, 12.072], [8.343, 5.433, 6.576], [1.749, 6.509, 8.077], [7.652, 9.162, 11.787], [8.814, 7.75, 13.686], [5.746, 3.326, 8.798], [9.09, 0.929, 9.316], [5.225, 7.34, 10.039], [5.972, 8.356, 8.999], [3.092, 10.142, 5.387], [4.138, 3.494, 8.648], [10.103, 0.464, 17.717], [0.297, 7.552, 21.379], [0.346, 9.304, 23.334], [6.978, 7.552, 18.028], [1.712, 9.302, 21.859], [7.194, 9.14, 15.548], [2.1, 5.759, 19.737], [6.96, 2.295, 21.878], [6.111, 5.642, 17.881], [5.549, 0.55, 21.389], [6.398, 2.24, 17.271], [4.483, 9.308, 16.626], [9.552, 4.046, 22.97], [7.376, 2.286, 19.71], [8.404, 9.3, 23.399], [8.636, 3.859, 19.46], [7.594, 4.028, 17.618], [8.072, 4.045, 21.591], [7.235, 9.394, 19.809], [6.96, 5.796, 21.877], [3.147, 9.3, 23.394], [8.406, 5.799, 23.399], [1.711, 2.301, 21.856], [1.96, 9.401, 19.701], [3.46, 4.16, 19.27], [10.538, 2.795, 16.015], [8.55, 0.805, 12.859], [6.964, 9.297, 21.873], [9.666, 9.278, 19.625], [10.186, 0.206, 14.764], [5.59, 2.295, 23.35], [5.545, 4.045, 21.391], [1.71, 5.802, 21.859], [2.826, 7.552, 21.575], [8.164, 6.12, 15.714], [8.075, 7.547, 21.586], [9.55, 7.548, 22.969], [3.831, 0.628, 16.249], [7.607, 5.695, 19.746], [5.546, 7.541, 21.391], [8.405, 2.295, 23.403], [9.552, 0.549, 22.968], [5.591, 5.794, 23.35], [8.431, 7.638, 19.406], [0.295, 4.051, 21.378], [3.384, 0.412, 19.416], [2.611, 2.312, 19.822], [1.18, 8.1, 14.785], [0.348, 2.301, 23.335], [9.931, 7.308, 15.297], [4.947, 0.924, 18.174], [4.294, 4.049, 22.972], [5.59, 9.298, 23.34], [0.738, 2.353, 17.771], [10.126, 7.024, 18.568], [2.829, 0.55, 21.573], [9.636, 8.684, 16.661], [4.294, 7.548, 22.972], [4.537, 6.031, 19.026], [0.273, 5.659, 15.988], [8.767, 0.538, 19.388], [2.825, 4.054, 21.575], [0.346, 5.799, 23.336], [6.624, 7.268, 14.94], [0.3, 0.555, 21.377], [4.295, 0.548, 22.97], [2.198, 3.94, 17.781], [9.931, 2.243, 19.436], [8.077, 0.548, 21.583], [8.658, -0.091, 16.073], [3.148, 2.301, 23.386], [3.148, 5.802, 23.391], [4.465, 9.159, 19.371], [10.106, 4.303, 18.141], [3.053, 8.223, 15.611], [4.118, 5.863, 12.472], [2.326, 7.873, 12.484], [1.169, 9.928, 13.666], [2.71, 10.176, 14.938], [2.178, 7.623, 17.55], [5.983, 9.401, 18.095], [2.326, 0.864, 17.637], [7.469, 0.421, 17.754], [0.515, 8.987, 18.188], [5.132, 3.72, 18.159], [9.23, 4.369, 16.286], [5.409, 6.296, 16.195], [5.19, 1.956, 15.78], [9.42, 1.996, 14.101], [1.064, 5.779, 17.878], [3.254, 7.581, 19.376], [8.033, 1.968, 15.746]]}, "run_times": ["melt and quench of 2 cells with the learned potential PET-MAD, 64 runs (164 atoms): 3,988 to 5,623 s each on 4 vCPUs (AMD EPYC).", "r²SCAN relaxation, 127 runs (164 atoms): 100 to 1,087 s each on 16 vCPUs (AMD EPYC, Intel Xeon).", "HSE06 single point, 4 runs (164 atoms): 388 to 533 s each on 16 vCPUs (AMD EPYC)."]}